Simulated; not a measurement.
{"material": "amorphous Lu₀.₉Hf₀.₁O₀.₉₄N₀.₄ on 4H-SiC", "family": "amorphous insulators on GaN and silicon carbide", "design": {"channel": "4H-SiC", "host": "Lu", "guest": "Hf", "share": 0.1, "nitrogen": 0.3}, "what": "one periodic stack of amorphous Lu₀.₉Hf₀.₁O₀.₉₄N₀.₄ and 4H-SiC(0001), with two interfaces", "formula": "Hf4Lu38C120H24N20O47Si120", "method": "Quenched from the melt with the learned potential PET-MAD, and partly relaxed in r²SCAN with the channel's inner planes held. The barriers use this stack's line-up, HSE06 edges for the channel, and dielectric-dependent PBE0 edges for the vibrating glass. The channel is two mirrored halves, whose backs are capped with hydrogen and face each other across a gap.", "check_against_measurements": {"summary": "Barriers for holes were compared with 18 photoemission values from three groups, mostly of simple oxides on GaN. A change of insulator within one group's values was 0.63 eV off, against 1.03 eV for predicting no change, but among the metal oxides alone it was hardly better than predicting no change. Barriers for electrons failed the same check (1.6 eV off, no better than no change), and oxynitrides, the interface's own dipole and the other properties are unchecked.", "properties": {"barrier for holes": {"bar": "missed, with an error in a change of 0.63 eV, where 0.5 was allowed and predicting no change gives 1.03", "least_change_taken_as_resolved": "0.65 eV"}}, "failed": {"barrier for electrons": "an error in a change of 1.63 eV, against a bar of 0.50 and 1.60 for predicting no change"}}, "known_limit": "Against 12 measured cases on GaN and SiC, ten of this method's conduction edges were within about 0.8 eV, as often high as low. MgO's was about 3 eV too low, and that of an oxide of Al and Ti 1.5 eV too high. So a change in the barrier for electrons between insulators was no better than predicting none.", "caveats": ["By our own rule, a cell is partly crystallised if its cations' strongest Bragg peak is over half a perfect crystal's. Glassy ones have 0.15 to 0.4 of it, and some lie between.", "The hybrid's gaps of these glasses can miss those of real films by about 2 eV either way. Silica's is 9.9 eV against a measured 8.9 (Afanas'ev and Stesmans, 2000), and MgO's barriers on GaN are 2.3 eV for holes and 0.1 for electrons, against a measured 1.2 and 2.8 (Supardan and colleagues, 2019)."], "quench_ps": 13.8, "partly_crystallised": false, "strongest_bragg_peak_of_the_cations": 0.264, "barriers_ev": {"electrons": -0.585, "holes": 1.187}, "r2scan_gap_at_one_k_point_ev": 1.857, "largest_force_left_ev_angstrom": 0.22, "structure_from_learned_potential": {"lattice_angstrom": [[9.228, 5.328, 0.0], [-9.228, 5.328, 0.0], [0.0, 0.0, 45.731]], "sites_fractional": [["Si", 0.0053, 0.4995, 0.5985], ["Si", 0.1693, 0.8292, 0.5984], ["Si", 0.9972, 0.9982, 0.6006], ["Si", 0.1709, 0.3343, 0.5989], ["Si", 0.3337, 0.6672, 0.5972], ["Si", 0.3296, 0.1625, 0.5992], ["Si", 0.5035, 0.5094, 0.6023], ["Si", 0.6677, 0.8402, 0.5975], ["Si", 0.5047, 0.0039, 0.6006], ["Si", 0.6751, 0.3356, 0.6029], ["Si", 0.8353, 0.6682, 0.5995], ["Si", 0.8382, 0.1686, 0.5995], ["C", 0.1677, 0.6654, 0.5841], ["C", 0.3362, 0.9998, 0.5859], ["C", 0.1663, 0.1656, 0.5856], ["C", 0.337, 0.5012, 0.5855], ["C", 0.4993, 0.8366, 0.585], ["C", 0.5027, 0.3358, 0.5891], ["C", 0.6689, 0.67, 0.5862], ["C", 0.8354, 0.003, 0.5848], ["C", 0.6702, 0.1693, 0.5868], ["C", 0.8358, 0.5007, 0.5864], ["C", 0.0024, 0.833, 0.5861], ["C", 0.0036, 0.333, 0.5853], ["Si", 0.1664, 0.6663, 0.5435], ["Si", 0.334, 1.0, 0.5444], ["Si", 0.1663, 0.1663, 0.5444], ["Si", 0.3343, 0.4999, 0.5442], ["Si", 0.4998, 0.8345, 0.5439], ["Si", 0.5008, 0.3343, 0.5457], ["Si", 0.6668, 0.6668, 0.5446], ["Si", 0.834, 0.0009, 0.5441], ["Si", 0.6671, 0.1672, 0.5449], ["Si", 0.8333, 0.4998, 0.5448], ["Si", 0.0002, 0.8332, 0.5445], ["Si", 0.0004, 0.3329, 0.5441], ["C", 0.1667, 0.5, 0.5305], ["C", 0.3333, 0.8333, 0.5305], ["C", 0.1667, 1.0, 0.5305], ["C", 0.3333, 0.3333, 0.5305], ["C", 0.5, 0.6667, 0.5305], ["C", 0.5, 0.1667, 0.5305], ["C", 0.6667, 0.5, 0.5305], ["C", 0.8333, 0.8333, 0.5305], ["C", 0.6667, 1.0, 0.5305], ["C", 0.8333, 0.3333, 0.5305], ["C", 0.0, 0.6667, 0.5305], ["C", 0.0, 0.1667, 0.5305], ["Si", 0.1667, 0.5, 0.4891], ["Si", 0.3333, 0.8333, 0.4891], ["Si", 0.1667, 1.0, 0.4891], ["Si", 0.3333, 0.3333, 0.4891], ["Si", 0.5, 0.6667, 0.4891], ["Si", 0.5, 0.1667, 0.4891], ["Si", 0.6667, 0.5, 0.4891], ["Si", 0.8333, 0.8333, 0.4891], ["Si", 0.6667, 1.0, 0.4891], ["Si", 0.8333, 0.3333, 0.4891], ["Si", 0.0, 0.6667, 0.4891], ["Si", 0.0, 0.1667, 0.4891], ["C", 0.1667, 0.6667, 0.4753], ["C", 0.3333, 0.0, 0.4753], ["C", 0.1667, 0.1667, 0.4753], ["C", 0.3333, 0.5, 0.4753], ["C", 0.5, 0.8333, 0.4753], ["C", 0.5, 0.3333, 0.4753], ["C", 0.6667, 0.6667, 0.4753], ["C", 0.8333, 0.0, 0.4753], ["C", 0.6667, 0.1667, 0.4753], ["C", 0.8333, 0.5, 0.4753], ["C", 0.0, 0.8333, 0.4753], ["C", 0.0, 0.3333, 0.4753], ["Si", 0.1667, 0.6667, 0.4341], ["Si", 0.3333, 0.0, 0.4341], ["Si", 0.1667, 0.1667, 0.4341], ["Si", 0.3333, 0.5, 0.4341], ["Si", 0.5, 0.8333, 0.4341], ["Si", 0.5, 0.3333, 0.4341], ["Si", 0.6667, 0.6667, 0.4341], ["Si", 0.8333, 0.0, 0.4341], ["Si", 0.6667, 0.1667, 0.4341], ["Si", 0.8333, 0.5, 0.4341], ["Si", 0.0, 0.8333, 0.4341], ["Si", 0.0, 0.3333, 0.4341], ["C", 1.0, 0.5, 0.4204], ["C", 0.1667, 0.8333, 0.4204], ["C", 0.0, 0.0, 0.4204], ["C", 0.1667, 0.3333, 0.4204], ["C", 0.3333, 0.6667, 0.4204], ["C", 0.3333, 0.1667, 0.4204], ["C", 0.5, 0.5, 0.4204], ["C", 0.6667, 0.8333, 0.4204], ["C", 0.5, 1.0, 0.4204], ["C", 0.6667, 0.3333, 0.4204], ["C", 0.8333, 0.6667, 0.4204], ["C", 0.8333, 0.1667, 0.4204], ["Si", 1.0, 0.5, 0.379], ["Si", 0.1667, 0.8333, 0.379], ["Si", 0.0, 0.0, 0.379], ["Si", 0.1667, 0.3333, 0.379], ["Si", 0.3333, 0.6667, 0.379], ["Si", 0.3333, 0.1667, 0.379], ["Si", 0.5, 0.5, 0.379], ["Si", 0.6667, 0.8333, 0.379], ["Si", 0.5, 1.0, 0.379], ["Si", 0.6667, 0.3333, 0.379], ["Si", 0.8333, 0.6667, 0.379], ["Si", 0.8333, 0.1667, 0.379], ["C", 0.1667, 0.6667, 0.3652], ["C", 0.3333, 0.0, 0.3652], ["C", 0.1667, 0.1667, 0.3652], ["C", 0.3333, 0.5, 0.3652], ["C", 0.5, 0.8333, 0.3652], ["C", 0.5, 0.3333, 0.3652], ["C", 0.6667, 0.6667, 0.3652], ["C", 0.8333, 0.0, 0.3652], ["C", 0.6667, 0.1667, 0.3652], ["C", 0.8333, 0.5, 0.3652], ["C", 0.0, 0.8333, 0.3652], ["C", 0.0, 0.3333, 0.3652], ["H", 0.1667, 0.6667, 0.3418], ["H", 0.3333, 0.0, 0.3418], ["H", 0.1667, 0.1667, 0.3418], ["H", 0.3333, 0.5, 0.3418], ["H", 0.5, 0.8333, 0.3418], ["H", 0.5, 0.3333, 0.3418], ["H", 0.6667, 0.6667, 0.3418], ["H", 0.8333, 0.0, 0.3418], ["H", 0.6667, 0.1667, 0.3418], ["H", 0.8333, 0.5, 0.3418], ["H", 0.0, 0.8333, 0.3418], ["H", 0.0, 0.3333, 0.3418], ["Si", 0.9964, 0.5023, 0.0001], ["Si", 0.1594, 0.8272, 0.0006], ["Si", 0.9997, 0.9963, 0.0001], ["Si", 0.1618, 0.3323, 0.9984], ["Si", 0.3318, 0.669, 0.9994], ["Si", 0.3337, 0.169, 0.9999], ["Si", 0.4982, 0.5021, 0.9966], ["Si", 0.6695, 0.8385, 0.9997], ["Si", 0.4924, 0.9966, 0.9999], ["Si", 0.6658, 0.3288, 0.001], ["Si", 0.828, 0.6624, 0.9986], ["Si", 0.8305, 0.1665, 0.0016], ["C", 0.164, 0.6653, 0.0143], ["C", 0.3267, 0.9986, 0.0134], ["C", 0.1654, 0.1669, 0.013], ["C", 0.331, 0.4983, 0.0123], ["C", 0.4998, 0.8342, 0.0137], ["C", 0.4999, 0.3354, 0.0126], ["C", 0.6641, 0.6664, 0.0123], ["C", 0.8364, 0.0021, 0.014], ["C", 0.6622, 0.1625, 0.0146], ["C", 0.8298, 0.4989, 0.0139], ["C", 0.9937, 0.8285, 0.0137], ["C", 0.9983, 0.3351, 0.0134], ["Si", 0.1664, 0.6663, 0.0551], ["Si", 0.3321, 0.9997, 0.0549], ["Si", 0.1666, 0.167, 0.0547], ["Si", 0.3333, 0.4996, 0.0541], ["Si", 0.5001, 0.8334, 0.0548], ["Si", 0.4998, 0.3342, 0.0546], ["Si", 0.6657, 0.6661, 0.0542], ["Si", 0.8339, 0.0001, 0.0552], ["Si", 0.6657, 0.1656, 0.0554], ["Si", 0.8329, 0.5002, 0.0551], ["Si", 0.9984, 0.8321, 0.055], ["Si", 0.0004, 0.3342, 0.0549], ["C", 0.1667, 0.5, 0.0687], ["C", 0.3333, 0.8333, 0.0687], ["C", 0.1667, 1.0, 0.0687], ["C", 0.3333, 0.3333, 0.0687], ["C", 0.5, 0.6667, 0.0687], ["C", 0.5, 0.1667, 0.0687], ["C", 0.6667, 0.5, 0.0687], ["C", 0.8333, 0.8333, 0.0687], ["C", 0.6667, 1.0, 0.0687], ["C", 0.8333, 0.3333, 0.0687], ["C", 0.0, 0.6667, 0.0687], ["C", 0.0, 0.1667, 0.0687], ["Si", 0.1667, 0.5, 0.1101], ["Si", 0.3333, 0.8333, 0.1101], ["Si", 0.1667, 1.0, 0.1101], ["Si", 0.3333, 0.3333, 0.1101], ["Si", 0.5, 0.6667, 0.1101], ["Si", 0.5, 0.1667, 0.1101], ["Si", 0.6667, 0.5, 0.1101], ["Si", 0.8333, 0.8333, 0.1101], ["Si", 0.6667, 1.0, 0.1101], ["Si", 0.8333, 0.3333, 0.1101], ["Si", 0.0, 0.6667, 0.1101], ["Si", 0.0, 0.1667, 0.1101], ["C", 0.1667, 0.6667, 0.1239], ["C", 0.3333, 0.0, 0.1239], ["C", 0.1667, 0.1667, 0.1239], ["C", 0.3333, 0.5, 0.1239], ["C", 0.5, 0.8333, 0.1239], ["C", 0.5, 0.3333, 0.1239], ["C", 0.6667, 0.6667, 0.1239], ["C", 0.8333, 0.0, 0.1239], ["C", 0.6667, 0.1667, 0.1239], ["C", 0.8333, 0.5, 0.1239], ["C", 0.0, 0.8333, 0.1239], ["C", 0.0, 0.3333, 0.1239], ["Si", 0.1667, 0.6667, 0.1652], ["Si", 0.3333, 0.0, 0.1652], ["Si", 0.1667, 0.1667, 0.1652], ["Si", 0.3333, 0.5, 0.1652], ["Si", 0.5, 0.8333, 0.1652], ["Si", 0.5, 0.3333, 0.1652], ["Si", 0.6667, 0.6667, 0.1652], ["Si", 0.8333, 0.0, 0.1652], ["Si", 0.6667, 0.1667, 0.1652], ["Si", 0.8333, 0.5, 0.1652], ["Si", 0.0, 0.8333, 0.1652], ["Si", 0.0, 0.3333, 0.1652], ["C", 1.0, 0.5, 0.1788], ["C", 0.1667, 0.8333, 0.1788], ["C", 0.0, 0.0, 0.1788], ["C", 0.1667, 0.3333, 0.1788], ["C", 0.3333, 0.6667, 0.1788], ["C", 0.3333, 0.1667, 0.1788], ["C", 0.5, 0.5, 0.1788], ["C", 0.6667, 0.8333, 0.1788], ["C", 0.5, 1.0, 0.1788], ["C", 0.6667, 0.3333, 0.1788], ["C", 0.8333, 0.6667, 0.1788], ["C", 0.8333, 0.1667, 0.1788], ["Si", 1.0, 0.5, 0.2202], ["Si", 0.1667, 0.8333, 0.2202], ["Si", 0.0, 0.0, 0.2202], ["Si", 0.1667, 0.3333, 0.2202], ["Si", 0.3333, 0.6667, 0.2202], ["Si", 0.3333, 0.1667, 0.2202], ["Si", 0.5, 0.5, 0.2202], ["Si", 0.6667, 0.8333, 0.2202], ["Si", 0.5, 1.0, 0.2202], ["Si", 0.6667, 0.3333, 0.2202], ["Si", 0.8333, 0.6667, 0.2202], ["Si", 0.8333, 0.1667, 0.2202], ["C", 0.1667, 0.6667, 0.234], ["C", 0.3333, 0.0, 0.234], ["C", 0.1667, 0.1667, 0.234], ["C", 0.3333, 0.5, 0.234], ["C", 0.5, 0.8333, 0.234], ["C", 0.5, 0.3333, 0.234], ["C", 0.6667, 0.6667, 0.234], ["C", 0.8333, 0.0, 0.234], ["C", 0.6667, 0.1667, 0.234], ["C", 0.8333, 0.5, 0.234], ["C", 0.0, 0.8333, 0.234], ["C", 0.0, 0.3333, 0.234], ["H", 0.1667, 0.6667, 0.2574], ["H", 0.3333, 0.0, 0.2574], ["H", 0.1667, 0.1667, 0.2574], ["H", 0.3333, 0.5, 0.2574], ["H", 0.5, 0.8333, 0.2574], ["H", 0.5, 0.3333, 0.2574], ["H", 0.6667, 0.6667, 0.2574], ["H", 0.8333, 0.0, 0.2574], ["H", 0.6667, 0.1667, 0.2574], ["H", 0.8333, 0.5, 0.2574], ["H", 0.0, 0.8333, 0.2574], ["H", 0.0, 0.3333, 0.2574], ["O", 0.3354, 0.1786, 0.9628], ["O", 0.8298, 0.1487, 0.9048], ["Lu", 0.4844, 0.1498, 0.8485], ["Hf", 0.6165, 0.8792, 0.7195], ["Lu", 0.6973, 0.1555, 0.6685], ["Lu", 0.0364, 0.4342, 0.7184], ["N", 0.4097, 0.205, 0.7594], ["N", 0.0299, 0.5888, 0.7515], ["Lu", 0.7983, 0.3726, 0.8784], ["Lu", 0.8823, 0.9159, 0.8168], ["Lu", 0.312, 0.5158, 0.6645], ["O", 0.0256, 0.8291, 0.8056], ["N", 0.3285, 0.6733, 0.9625], ["O", 0.5527, 0.9071, 0.9144], ["N", 0.5059, 0.5257, 0.6411], ["O", 0.9375, 0.9098, 0.8608], ["O", 0.7322, 0.1829, 0.8501], ["O", 0.0157, 0.4994, 0.6341], ["N", 0.6009, 0.379, 0.8392], ["Lu", 0.6003, 0.7416, 0.781], ["Lu", 0.5435, 0.3821, 0.7919], ["N", 0.4964, 0.0439, 0.8059], ["N", 0.6881, 0.338, 0.6416], ["Hf", 0.9289, 0.9355, 0.7155], ["Lu", 0.1295, 0.141, 0.8602], ["Lu", 0.4911, 0.3275, 0.6558], ["O", 0.512, 0.0092, 0.6376], ["N", 0.5005, 0.503, 0.9576], ["O", 0.8269, 0.3647, 0.697], ["O", 0.8271, 0.167, 0.9656], ["N", 0.3159, 0.6097, 0.9023], ["N", 0.6364, 0.8771, 0.8304], ["Lu", 0.4535, 0.0125, 0.7574], ["Lu", 0.1851, 0.991, 0.9382], ["Lu", 0.6586, 0.4609, 0.9365], ["O", 0.1777, 0.3396, 0.6352], ["O", 0.1244, 0.0936, 0.693], ["N", 0.0631, 0.0333, 0.7498], ["Lu", 0.1473, 0.9653, 0.6606], ["Hf", 0.3395, 0.8147, 0.8982], ["O", 0.48, 0.004, 0.9647], ["O", 0.6853, 0.8541, 0.9644], ["O", 0.151, 0.1475, 0.9098], ["O", 0.1814, 0.8203, 0.6344], ["N", 0.1562, 0.8356, 0.9048], ["Lu", 0.6962, 0.7356, 0.6603], ["Lu", 0.1554, 0.5089, 0.9389], ["O", 0.8668, 0.2691, 0.7904], ["O", 0.7806, 0.9872, 0.7819], ["Lu", 0.2474, 0.6393, 0.7658], ["O", 0.2528, 0.0468, 0.8457], ["O", 0.498, 0.7468, 0.6865], ["O", 0.4788, 0.3404, 0.7012], ["Lu", 0.0117, 0.1698, 0.6635], ["Lu", 0.6837, 0.9864, 0.8751], ["O", 0.9198, 0.5627, 0.8441], ["Lu", 0.9597, 0.127, 0.9374], ["N", 0.1954, 0.578, 0.8104], ["O", 0.9917, 0.5128, 0.964], ["N", 0.733, 0.4575, 0.7665], ["Lu", 0.0859, 0.8159, 0.8545], ["Lu", 0.6311, 0.317, 0.7285], ["Lu", 0.3558, 0.8283, 0.6633], ["O", 0.2144, 0.3649, 0.8543], ["Lu", 0.8915, 0.533, 0.6617], ["O", 0.4446, 0.5155, 0.789], ["O", 0.0021, 0.4826, 0.902], ["O", 0.3184, 0.1471, 0.6356], ["Lu", 0.1566, 0.5197, 0.866], ["Lu", 0.9817, 0.6575, 0.9294], ["Lu", 0.1964, 0.0283, 0.7861], ["O", 0.6606, 0.8544, 0.6329], ["O", 0.8452, 0.1747, 0.6359], ["O", 0.2371, 0.7416, 0.8582], ["Lu", 0.7368, 0.5943, 0.8494], ["N", 0.7363, 0.7823, 0.738], ["N", 0.146, 0.3207, 0.9596], ["O", 0.744, 0.685, 0.8052], ["O", 0.5964, 0.0832, 0.7183], ["O", 0.6132, 0.2684, 0.9067], ["O", 0.0092, 0.9911, 0.9636], ["O", 0.156, 0.3861, 0.7571], ["Lu", 0.9387, 0.4856, 0.7966], ["O", 0.3256, 0.6647, 0.6331], ["O", 0.9619, 0.7804, 0.6944], ["N", 0.9893, 0.9943, 0.6375], ["O", 0.2371, 0.8681, 0.7613], ["Lu", 0.238, 0.3985, 0.8077], ["O", 0.7892, 0.5725, 0.898], ["Lu", 0.3151, 0.3279, 0.9353], ["Lu", 0.4043, 0.8215, 0.8263], ["Lu", 0.266, 0.2449, 0.7251], ["O", 0.8297, 0.6657, 0.6362], ["O", 0.4716, 0.9579, 0.8668], ["Lu", 0.862, 0.6857, 0.7648], ["Lu", 0.5093, 0.7108, 0.9387], ["O", 0.6715, 0.3182, 0.9652], ["O", 0.1708, 0.3603, 0.6964], ["O", 0.2929, 0.9376, 0.6926], ["O", 0.1374, 0.815, 0.9649], ["O", 0.1559, 0.6236, 0.6919], ["N", 0.0796, 0.1448, 0.8099], ["Hf", 0.7039, 0.088, 0.8099], ["Lu", 0.9839, 0.1688, 0.7706], ["N", 0.8137, 0.0226, 0.6957], ["Lu", 0.6501, 0.1307, 0.9371], ["Lu", 0.1343, 0.7789, 0.7195], ["N", 0.4734, 0.8111, 0.7554], ["O", 0.823, 0.6451, 0.962]]}, "structure_after_r2scan": {"lattice_angstrom": [[9.228, 5.328, 0.0], [-9.228, 5.328, 0.0], [0.0, 0.0, 45.731]], "sites_fractional": [["Si", 0.0055, 0.4981, 0.5982], ["Si", 0.1676, 0.8273, 0.5985], ["Si", 0.9978, 0.9951, 0.6007], ["Si", 0.1686, 0.3315, 0.5982], ["Si", 0.3324, 0.6653, 0.5968], ["Si", 0.3292, 0.1618, 0.5984], ["Si", 0.5019, 0.5096, 0.6019], ["Si", 0.6673, 0.8401, 0.5974], ["Si", 0.502, 0.0003, 0.6004], ["Si", 0.6738, 0.3324, 0.6024], ["Si", 0.8346, 0.6672, 0.6005], ["Si", 0.8375, 0.1665, 0.5989], ["C", 0.1671, 0.6646, 0.5839], ["C", 0.3347, 0.9982, 0.5859], ["C", 0.1657, 0.1636, 0.5853], ["C", 0.3351, 0.4995, 0.5851], ["C", 0.4984, 0.8347, 0.5847], ["C", 0.5023, 0.3351, 0.5889], ["C", 0.6692, 0.6699, 0.5864], ["C", 0.8362, 0.0017, 0.5848], ["C", 0.6686, 0.1662, 0.5867], ["C", 0.8352, 0.4999, 0.5867], ["C", 0.0009, 0.8302, 0.5861], ["C", 0.0021, 0.3314, 0.5848], ["Si", 0.1663, 0.6663, 0.5435], ["Si", 0.3336, 0.9994, 0.5443], ["Si", 0.1659, 0.1657, 0.5443], ["Si", 0.334, 0.4996, 0.5441], ["Si", 0.4996, 0.8342, 0.5438], ["Si", 0.5008, 0.3343, 0.5455], ["Si", 0.667, 0.6669, 0.5446], ["Si", 0.8344, 0.0007, 0.5441], ["Si", 0.6668, 0.1665, 0.5448], ["Si", 0.8333, 0.4999, 0.5448], ["Si", 0.9998, 0.8325, 0.5446], ["Si", 0.0002, 0.3326, 0.5439], ["C", 0.1667, 0.5, 0.5305], ["C", 0.3333, 0.8333, 0.5305], ["C", 0.1667, 1.0, 0.5305], ["C", 0.3333, 0.3333, 0.5305], ["C", 0.5, 0.6667, 0.5305], ["C", 0.5, 0.1667, 0.5305], ["C", 0.6667, 0.5, 0.5305], ["C", 0.8333, 0.8333, 0.5305], ["C", 0.6667, 1.0, 0.5305], ["C", 0.8333, 0.3333, 0.5305], ["C", 0.0, 0.6667, 0.5305], ["C", 0.0, 0.1667, 0.5305], ["Si", 0.1667, 0.5, 0.4891], ["Si", 0.3333, 0.8333, 0.4891], ["Si", 0.1667, 1.0, 0.4891], ["Si", 0.3333, 0.3333, 0.4891], ["Si", 0.5, 0.6667, 0.4891], ["Si", 0.5, 0.1667, 0.4891], ["Si", 0.6667, 0.5, 0.4891], ["Si", 0.8333, 0.8333, 0.4891], ["Si", 0.6667, 1.0, 0.4891], ["Si", 0.8333, 0.3333, 0.4891], ["Si", 0.0, 0.6667, 0.4891], ["Si", 0.0, 0.1667, 0.4891], ["C", 0.1667, 0.6667, 0.4753], ["C", 0.3333, 0.0, 0.4753], ["C", 0.1667, 0.1667, 0.4753], ["C", 0.3333, 0.5, 0.4753], ["C", 0.5, 0.8333, 0.4753], ["C", 0.5, 0.3333, 0.4753], ["C", 0.6667, 0.6667, 0.4753], ["C", 0.8333, 0.0, 0.4753], ["C", 0.6667, 0.1667, 0.4753], ["C", 0.8333, 0.5, 0.4753], ["C", 0.0, 0.8333, 0.4753], ["C", 0.0, 0.3333, 0.4753], ["Si", 0.1667, 0.6667, 0.4341], ["Si", 0.3333, 0.0, 0.4341], ["Si", 0.1667, 0.1667, 0.4341], ["Si", 0.3333, 0.5, 0.4341], ["Si", 0.5, 0.8333, 0.4341], ["Si", 0.5, 0.3333, 0.4341], ["Si", 0.6667, 0.6667, 0.4341], ["Si", 0.8333, 0.0, 0.4341], ["Si", 0.6667, 0.1667, 0.4341], ["Si", 0.8333, 0.5, 0.4341], ["Si", 0.0, 0.8333, 0.4341], ["Si", 0.0, 0.3333, 0.4341], ["C", 1.0, 0.5, 0.4204], ["C", 0.1667, 0.8333, 0.4204], ["C", 0.0, 0.0, 0.4204], ["C", 0.1667, 0.3333, 0.4204], ["C", 0.3333, 0.6667, 0.4204], ["C", 0.3333, 0.1667, 0.4204], ["C", 0.5, 0.5, 0.4204], ["C", 0.6667, 0.8333, 0.4204], ["C", 0.5, 1.0, 0.4204], ["C", 0.6667, 0.3333, 0.4204], ["C", 0.8333, 0.6667, 0.4204], ["C", 0.8333, 0.1667, 0.4204], ["Si", 1.0, 0.5, 0.379], ["Si", 0.1667, 0.8333, 0.379], ["Si", 0.0, 0.0, 0.379], ["Si", 0.1667, 0.3333, 0.379], ["Si", 0.3333, 0.6667, 0.379], ["Si", 0.3333, 0.1667, 0.379], ["Si", 0.5, 0.5, 0.379], ["Si", 0.6667, 0.8333, 0.379], ["Si", 0.5, 1.0, 0.379], ["Si", 0.6667, 0.3333, 0.379], ["Si", 0.8333, 0.6667, 0.379], ["Si", 0.8333, 0.1667, 0.379], ["C", 0.1667, 0.6667, 0.3652], ["C", 0.3333, 0.0, 0.3652], ["C", 0.1667, 0.1667, 0.3652], ["C", 0.3333, 0.5, 0.3652], ["C", 0.5, 0.8333, 0.3652], ["C", 0.5, 0.3333, 0.3652], ["C", 0.6667, 0.6667, 0.3652], ["C", 0.8333, 0.0, 0.3652], ["C", 0.6667, 0.1667, 0.3652], ["C", 0.8333, 0.5, 0.3652], ["C", 0.0, 0.8333, 0.3652], ["C", 0.0, 0.3333, 0.3652], ["H", 0.1667, 0.6667, 0.3418], ["H", 0.3333, 0.0, 0.3418], ["H", 0.1667, 0.1667, 0.3418], ["H", 0.3333, 0.5, 0.3418], ["H", 0.5, 0.8333, 0.3418], ["H", 0.5, 0.3333, 0.3418], ["H", 0.6667, 0.6667, 0.3418], ["H", 0.8333, 0.0, 0.3418], ["H", 0.6667, 0.1667, 0.3418], ["H", 0.8333, 0.5, 0.3418], ["H", 0.0, 0.8333, 0.3418], ["H", 0.0, 0.3333, 0.3418], ["Si", 0.9976, 0.5021, 0.0004], ["Si", 0.1586, 0.8265, 0.0016], ["Si", 0.9993, 0.9964, 0.0008], ["Si", 0.162, 0.3321, 0.9986], ["Si", 0.3338, 0.6702, 0.9998], ["Si", 0.3349, 0.1711, 0.0005], ["Si", 0.4989, 0.5027, 0.9966], ["Si", 0.6707, 0.8397, 0.9997], ["Si", 0.4918, 0.9974, 0.9996], ["Si", 0.6666, 0.3304, 0.0007], ["Si", 0.829, 0.6633, 0.9989], ["Si", 0.8296, 0.1665, 0.0016], ["C", 0.1651, 0.6652, 0.0146], ["C", 0.3269, 0.9992, 0.0134], ["C", 0.1658, 0.1672, 0.0132], ["C", 0.3315, 0.4986, 0.0123], ["C", 0.501, 0.836, 0.0137], ["C", 0.5014, 0.3368, 0.0127], ["C", 0.6647, 0.6672, 0.0122], ["C", 0.8363, 0.0028, 0.0142], ["C", 0.6617, 0.1634, 0.0142], ["C", 0.8308, 0.4993, 0.0137], ["C", 0.9937, 0.8289, 0.0142], ["C", 0.9979, 0.3346, 0.0134], ["Si", 0.1665, 0.6661, 0.0553], ["Si", 0.3321, 0.9998, 0.055], ["Si", 0.1666, 0.1671, 0.0548], ["Si", 0.3333, 0.4995, 0.0542], ["Si", 0.5003, 0.8339, 0.0548], ["Si", 0.5003, 0.3346, 0.0546], ["Si", 0.6658, 0.6662, 0.0542], ["Si", 0.8338, 0.0002, 0.0553], ["Si", 0.6655, 0.1657, 0.0553], ["Si", 0.8329, 0.5001, 0.055], ["Si", 0.9981, 0.832, 0.0553], ["Si", 0.0003, 0.334, 0.0549], ["C", 0.1667, 0.5, 0.0687], ["C", 0.3333, 0.8333, 0.0687], ["C", 0.1667, 1.0, 0.0687], ["C", 0.3333, 0.3333, 0.0687], ["C", 0.5, 0.6667, 0.0687], ["C", 0.5, 0.1667, 0.0687], ["C", 0.6667, 0.5, 0.0687], ["C", 0.8333, 0.8333, 0.0687], ["C", 0.6667, 1.0, 0.0687], ["C", 0.8333, 0.3333, 0.0687], ["C", 0.0, 0.6667, 0.0687], ["C", 0.0, 0.1667, 0.0687], ["Si", 0.1667, 0.5, 0.1101], ["Si", 0.3333, 0.8333, 0.1101], ["Si", 0.1667, 1.0, 0.1101], ["Si", 0.3333, 0.3333, 0.1101], ["Si", 0.5, 0.6667, 0.1101], ["Si", 0.5, 0.1667, 0.1101], ["Si", 0.6667, 0.5, 0.1101], ["Si", 0.8333, 0.8333, 0.1101], ["Si", 0.6667, 1.0, 0.1101], ["Si", 0.8333, 0.3333, 0.1101], ["Si", 0.0, 0.6667, 0.1101], ["Si", 0.0, 0.1667, 0.1101], ["C", 0.1667, 0.6667, 0.1239], ["C", 0.3333, 0.0, 0.1239], ["C", 0.1667, 0.1667, 0.1239], ["C", 0.3333, 0.5, 0.1239], ["C", 0.5, 0.8333, 0.1239], ["C", 0.5, 0.3333, 0.1239], ["C", 0.6667, 0.6667, 0.1239], ["C", 0.8333, 0.0, 0.1239], ["C", 0.6667, 0.1667, 0.1239], ["C", 0.8333, 0.5, 0.1239], ["C", 0.0, 0.8333, 0.1239], ["C", 0.0, 0.3333, 0.1239], ["Si", 0.1667, 0.6667, 0.1652], ["Si", 0.3333, 0.0, 0.1652], ["Si", 0.1667, 0.1667, 0.1652], ["Si", 0.3333, 0.5, 0.1652], ["Si", 0.5, 0.8333, 0.1652], ["Si", 0.5, 0.3333, 0.1652], ["Si", 0.6667, 0.6667, 0.1652], ["Si", 0.8333, 0.0, 0.1652], ["Si", 0.6667, 0.1667, 0.1652], ["Si", 0.8333, 0.5, 0.1652], ["Si", 0.0, 0.8333, 0.1652], ["Si", 0.0, 0.3333, 0.1652], ["C", 1.0, 0.5, 0.1788], ["C", 0.1667, 0.8333, 0.1788], ["C", 0.0, 0.0, 0.1788], ["C", 0.1667, 0.3333, 0.1788], ["C", 0.3333, 0.6667, 0.1788], ["C", 0.3333, 0.1667, 0.1788], ["C", 0.5, 0.5, 0.1788], ["C", 0.6667, 0.8333, 0.1788], ["C", 0.5, 1.0, 0.1788], ["C", 0.6667, 0.3333, 0.1788], ["C", 0.8333, 0.6667, 0.1788], ["C", 0.8333, 0.1667, 0.1788], ["Si", 1.0, 0.5, 0.2202], ["Si", 0.1667, 0.8333, 0.2202], ["Si", 0.0, 0.0, 0.2202], ["Si", 0.1667, 0.3333, 0.2202], ["Si", 0.3333, 0.6667, 0.2202], ["Si", 0.3333, 0.1667, 0.2202], ["Si", 0.5, 0.5, 0.2202], ["Si", 0.6667, 0.8333, 0.2202], ["Si", 0.5, 1.0, 0.2202], ["Si", 0.6667, 0.3333, 0.2202], ["Si", 0.8333, 0.6667, 0.2202], ["Si", 0.8333, 0.1667, 0.2202], ["C", 0.1667, 0.6667, 0.234], ["C", 0.3333, 0.0, 0.234], ["C", 0.1667, 0.1667, 0.234], ["C", 0.3333, 0.5, 0.234], ["C", 0.5, 0.8333, 0.234], ["C", 0.5, 0.3333, 0.234], ["C", 0.6667, 0.6667, 0.234], ["C", 0.8333, 0.0, 0.234], ["C", 0.6667, 0.1667, 0.234], ["C", 0.8333, 0.5, 0.234], ["C", 0.0, 0.8333, 0.234], ["C", 0.0, 0.3333, 0.234], ["H", 0.1667, 0.6667, 0.2574], ["H", 0.3333, 0.0, 0.2574], ["H", 0.1667, 0.1667, 0.2574], ["H", 0.3333, 0.5, 0.2574], ["H", 0.5, 0.8333, 0.2574], ["H", 0.5, 0.3333, 0.2574], ["H", 0.6667, 0.6667, 0.2574], ["H", 0.8333, 0.0, 0.2574], ["H", 0.6667, 0.1667, 0.2574], ["H", 0.8333, 0.5, 0.2574], ["H", 0.0, 0.8333, 0.2574], ["H", 0.0, 0.3333, 0.2574], ["O", 0.3395, 0.1852, 0.9635], ["O", 0.8363, 0.1774, 0.9048], ["Lu", 0.4887, 0.1672, 0.8507], ["Hf", 0.6125, 0.8793, 0.7195], ["Lu", 0.6919, 0.1438, 0.667], ["Lu", 0.04, 0.4253, 0.7169], ["N", 0.4073, 0.2033, 0.7568], ["N", 0.0725, 0.574, 0.7541], ["Lu", 0.818, 0.3664, 0.8822], ["Lu", 0.8897, 0.927, 0.8193], ["Lu", 0.3001, 0.5057, 0.6632], ["O", 0.0509, 0.862, 0.8166], ["N", 0.336, 0.6768, 0.963], ["O", 0.5692, 0.9195, 0.9138], ["N", 0.504, 0.5283, 0.6403], ["O", 0.9049, 0.965, 0.8651], ["O", 0.7382, 0.1929, 0.8497], ["O", 0.0168, 0.4955, 0.6335], ["N", 0.5332, 0.3848, 0.8346], ["Lu", 0.6185, 0.7642, 0.7828], ["Lu", 0.5405, 0.3858, 0.7847], ["N", 0.5007, 0.0619, 0.8059], ["N", 0.6861, 0.3312, 0.6409], ["Hf", 0.9332, 0.9455, 0.7202], ["Lu", 0.129, 0.1434, 0.8655], ["Lu", 0.493, 0.3324, 0.6541], ["O", 0.5051, 0.0024, 0.6375], ["N", 0.5014, 0.5045, 0.9573], ["O", 0.8241, 0.3537, 0.6958], ["O", 0.8237, 0.1655, 0.9657], ["N", 0.333, 0.6299, 0.9022], ["N", 0.6376, 0.8872, 0.8281], ["Lu", 0.4445, 0.0096, 0.758], ["Lu", 0.1916, 0.9931, 0.9411], ["Lu", 0.662, 0.4686, 0.936], ["O", 0.172, 0.3306, 0.6341], ["O", 0.1127, 0.0768, 0.6943], ["N", 0.0661, 0.0599, 0.7535], ["Lu", 0.1651, 0.9767, 0.6604], ["Hf", 0.355, 0.8292, 0.8977], ["O", 0.4774, 0.0052, 0.9642], ["O", 0.6884, 0.8565, 0.9644], ["O", 0.1449, 0.1366, 0.9132], ["O", 0.178, 0.818, 0.6345], ["N", 0.1691, 0.8396, 0.9074], ["Lu", 0.6879, 0.738, 0.6605], ["Lu", 0.1653, 0.5143, 0.9395], ["O", 0.8771, 0.2908, 0.7926], ["O", 0.8132, 0.0174, 0.7856], ["Lu", 0.2828, 0.5866, 0.7677], ["O", 0.2621, 0.0527, 0.8577], ["O", 0.497, 0.7431, 0.6868], ["O", 0.4714, 0.3366, 0.6987], ["Lu", 0.0036, 0.1574, 0.6632], ["Lu", 0.7038, 0.9962, 0.8739], ["O", 0.9002, 0.5287, 0.8433], ["Lu", 0.9584, 0.1266, 0.9379], ["N", 0.2115, 0.5484, 0.8145], ["O", 0.9975, 0.5118, 0.9641], ["N", 0.7236, 0.4561, 0.7583], ["Lu", 0.096, 0.8257, 0.8605], ["Lu", 0.6213, 0.3034, 0.7237], ["Lu", 0.3481, 0.8163, 0.6636], ["O", 0.2358, 0.3698, 0.8674], ["Lu", 0.8835, 0.5166, 0.6604], ["O", 0.4506, 0.5314, 0.785], ["O", 0.0208, 0.5, 0.9026], ["O", 0.3211, 0.1497, 0.6349], ["Lu", 0.1721, 0.5283, 0.8673], ["Lu", 0.9884, 0.66, 0.9309], ["Lu", 0.2028, 0.0434, 0.7869], ["O", 0.6614, 0.8586, 0.6324], ["O", 0.8445, 0.1706, 0.6353], ["O", 0.2378, 0.749, 0.8573], ["Lu", 0.7276, 0.5735, 0.8455], ["N", 0.7317, 0.793, 0.7404], ["N", 0.1474, 0.3206, 0.9597], ["O", 0.7644, 0.6942, 0.8043], ["O", 0.5896, 0.0743, 0.7183], ["O", 0.6105, 0.2712, 0.9039], ["O", 0.0084, 0.9914, 0.9644], ["O", 0.1791, 0.373, 0.7487], ["Lu", 0.9899, 0.5113, 0.7993], ["O", 0.3247, 0.6619, 0.6323], ["O", 0.955, 0.7628, 0.7139], ["N", 0.9947, 0.9867, 0.6375], ["O", 0.2247, 0.8831, 0.7633], ["Lu", 0.3113, 0.4048, 0.823], ["O", 0.7997, 0.5775, 0.8974], ["Lu", 0.3155, 0.328, 0.9349], ["Lu", 0.4114, 0.8376, 0.8249], ["Lu", 0.2575, 0.2416, 0.7249], ["O", 0.8269, 0.6618, 0.6375], ["O", 0.4815, 0.9662, 0.8655], ["Lu", 0.8482, 0.6765, 0.758], ["Lu", 0.5145, 0.7155, 0.9385], ["O", 0.6715, 0.3224, 0.9645], ["O", 0.1583, 0.3423, 0.6926], ["O", 0.2873, 0.9264, 0.6932], ["O", 0.1343, 0.8108, 0.9662], ["O", 0.1636, 0.6134, 0.6904], ["N", 0.1281, 0.1809, 0.8153], ["Hf", 0.7104, 0.1065, 0.8094], ["Lu", 0.0223, 0.2113, 0.7781], ["N", 0.806, 0.0093, 0.6947], ["Lu", 0.6494, 0.1361, 0.9372], ["Lu", 0.1506, 0.7644, 0.7238], ["N", 0.4709, 0.8107, 0.7579], ["O", 0.8243, 0.6449, 0.9623]]}, "definitions": "The barrier for holes is the channel's valence edge less the insulator's, and that for electrons is the insulator's conduction edge less the channel's. By our own rule, the glass's valence edge passes over one filled level for every 20 anions, which in oxides usually puts it 0.2 to 0.7 eV under the highest, and with nitrogen can put it further. Its conduction edge passes over up to as many empty levels that are spread over fewer than ten atoms.", "run_times": ["r²SCAN and HSE06 on the channel's crystal (8 atoms): 8 s on 16 vCPUs (Intel Xeon).", "melt, quench and vibrations of the glass with PET-MAD, 6 runs (101 atoms): 1,568 to 1,692 s each on 4 vCPUs (AMD EPYC).", "r²SCAN relaxation of the glass in the DFT code, 6 runs (101 atoms): 495 to 1,159 s each on 16 vCPUs (AMD EPYC, Intel Xeon).", "levels of the glass in the DFT code, once with HSE06 and twice with dielectric-dependent PBE0, 6 runs (101 atoms): 667 to 1,086 s each on 16 vCPUs (AMD EPYC, Intel Xeon).", "melt and quench of the insulator on the channel with PET-MAD, 10 runs (277 atoms): 819 to 1,585 s each on 16 vCPUs (AMD EPYC, Intel Xeon).", "r²SCAN relaxation of the stack in the DFT code, 10 runs (373 atoms): 244 to 989 s each on 16 vCPUs (AMD EPYC, Intel Xeon)."]}